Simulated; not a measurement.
{"formula": "Li2Al(CO3)(PO4)", "space_group": "P2_1/m", "property": "Bader charges", "method": {"name": "r²SCAN, with Bader's analysis of the density", "program": "our DFT code", "known_error": "In our tests on over 100 crystals, our DFT code's and VASP's mean charges of an element differed by 0.01 e in the median, and by about 0.3 e at most, in perchlorates, where our DFT code's match a calculation with all the electrons."}, "notes": ["Sites are numbered by element in the order of the structure's list, and are given only where an element's atoms differ by 0.05 e or more.", "A Bader charge is not an oxidation state: in a salt it's usually smaller, and in an alloy it also counts how the atoms share the space.", "Our own script averages the atoms' charges, and gives any maximum of the density on a bond between two like atoms of a non-metal or metalloid to those atoms.", "The remaining notes are on the crystal's structure and ground state.", "The gap in r²SCAN is typically 20 to 30% too narrow, by our tests."], "values": {"mean_charges_e": {"Li": 0.92, "Al": 2.61, "C": 2.37, "P": 3.92, "O": -1.53}, "charges_of_unlike_sites_e": {"O1": -1.65, "O2": -1.4, "O3": -1.64, "O4": -1.37, "O5": -1.39, "O6": -1.64}, "mean_basin_volumes_Å3": {"Li": 3.4, "Al": 3.2, "C": 3.4, "P": 2.6, "O": 15.6}}, "structure": {"cell": {"a": 4.949, "b": 6.143, "c": 8.292, "beta": 94.32}, "sites": [["Li", "4f", 0.2216, 0.015, 0.2896], ["Al", "2e", 0.7912, 0.25, 0.1541], ["C", "2e", 0.7336, 0.25, 0.4373], ["P", "2e", 0.2719, 0.25, 0.925], ["O", "2e", 0.1417, 0.25, 0.0883], ["O", "2e", 0.536, 0.25, 0.3224], ["O", "2e", 0.582, 0.25, 0.9629], ["O", "2e", 0.6945, 0.25, 0.5846], ["O", "2e", 0.971, 0.25, 0.3805], ["O", "4f", 0.1821, 0.0505, 0.8259]], "relaxed_in": "r²SCAN", "starting_structure": "a calculated one from the Materials Project"}, "ground_state": {"method": "r²SCAN", "program": "our DFT code", "energy_above_hull_meV_per_atom": 24, "magnetic_order": "none"}, "run_times": {"this_property": ["Our DFT code, r²SCAN single point with Bader charges (24 atoms, 160 k-points): 17 s on 16 vCPUs (Intel Xeon)."]}}